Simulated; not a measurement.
{"material": "amorphous SiO₂/largely crystalline HfO₂ with an oxide layer of 75% Ti and 25% Bi", "family": "dipole layers between amorphous silica and largely crystalline hafnia", "design": {"dopant": "Ti", "codopant": "Bi", "share": 25}, "added_cations_1e14_per_cm2": {"Bi": 1.81, "Ti": 5.44}, "method": "Learned potentials made this structure. NEP89 quenched the two films, and PET-MAD relaxed them, and then, with every mass set to 25 u, melted the middle of the stack at 5000 K, held it at 3200 K for 4.5 ps, cooled it to 1400 K in 9 ps and then to 100 K, and relaxed it. r²SCAN at 500 eV (PAW, Γ point, dipole correction) then relaxed it for up to 12 steps, towards 0.12 eV/Å. Atoms tagged 0 stayed where the potentials put them, and those tagged 2 moved as one body. The undoped stacks' and crystalline oxides' values were calculated beforehand in the DFT code, with the same PAW files. A threshold shift is the vacuum step of a blank, which is the same stack with a layer of HfO₂, less this stack's.", "check_against_measurements": "This method missed its check: for six elements, differences between mean shifts were 0.32 V off, where 0.25 was allowed and predicting no change gives 0.44. That supports a large change's direction, and not its size. The other quantities are unchecked. No measured shift was compared for Bi. Measured with Ti alone, in other stacks: about +0.25 V for 1 nm of its oxide (Maeng et al., Applied Physics Letters 96, 082905, 2010).", "limits": "There is no silicon channel, gate metal or fixed charge, and the layer was put at the interface by hand. The potentials have no explicit long-range electrostatics. PET-MAD's energies favour large dipoles more than r²SCAN's do, so it probably exaggerates differences between layers. The slab's free faces can set its gap. The melt's height is fixed by an assumed volume for each oxide, which the added thickness mostly repeats.", "note": "This is one small glass. Its step scatters from glass to glass by 0.6 to 1.2 V, depending on the layer, so only the mean of many is a prediction. A state's shares are as the DFT code divides it among the atoms, and another division would give other shares.", "zero_of_the_shifts": "The blank only adds HfO₂ to HfO₂, which should shift nothing, yet its vacuum step lies 0.26 ± 0.05 V from that of the stack with no layer, for an unknown cause. So the zero of these shifts is unsure by about that much, and those from the blank were mostly more negative than the measured ones.", "threshold_shift_of_all_cells_V": {"mean": -0.28, "standard_error": 0.057, "cells": 126, "mean_from_the_stack_with_no_layer": -0.018}, "r2SCAN": {"vacuum_step_hafnia_less_silica_eV": -1.906, "slab_gap_eV": 3.366, "highest_filled_state_shares": {"Si": 0.0, "O": 0.83, "Hf": 0.04, "Ti": 0.01, "Bi": 0.11}, "lowest_empty_state_shares": {"Si": 0.01, "O": 0.19, "Hf": 0.01, "Ti": 0.77, "Bi": 0.02}, "threshold_shift_V": 0.065, "largest_force_left_eV_per_angstrom": 0.071, "dopants": {"Bi": {"effective_coordination_number": 4.06, "oxygen_bond_angstrom": 2.228, "share_of_its_oxygens_on_Si": 0.11, "share_of_its_oxygens_on_Hf": 0.89}, "Ti": {"effective_coordination_number": 4.3, "oxygen_bond_angstrom": 1.865, "share_of_its_oxygens_on_Si": 0.52, "share_of_its_oxygens_on_Hf": 0.43}}, "Si_O_Si_bridges": 41, "oxygens_on_one_Si": 14, "O_O_bonds": 0}, "structure_from_the_learned_potentials": {"cell_angstrom": [10.5, 10.5, 29.0], "elements": "Si O O O O Si Si O O O Si O Si O O Si Si O Si Si O O O O O O O Si O O Si O O O O O O O Si O Si Si O O Si O Si O O O O Si O O O O Si O O O Si O O Si O O Si O O Si Si Si O O O O Hf O O Hf Hf O O O O O Hf O O O O O Hf O O O Hf O O O O O O Hf O O Hf Hf Hf O O O O O Hf O O Hf Hf Hf O O Hf O O Hf O O O O Hf Hf O O Hf O Hf O Hf Hf O Hf Hf O O Ti O Ti O O O O O Bi Bi O O Ti Ti O O O O O Ti Ti O", "tags": "11111010010010001101010101001101001111001001101010010010000111100101101111211121121112111212112221221111212212122111111222222121212211222212222211111111111111111111111", "positions_angstrom": [[5.16, 1.958, 16.154], [8.885, 6.013, 15.385], [2.904, 8.676, 10.846], [0.397, 8.959, 11.595], [6.956, 1.672, 12.883], [1.683, 9.349, 5.826], [9.532, 6.071, 9.439], [3.358, 4.165, 8.421], [4.925, 0.256, 5.583], [9.496, 6.643, 10.928], [9.61, 0.079, 6.01], [5.833, 0.377, 8.05], [3.423, 1.608, 11.223], [0.012, 7.313, 8.702], [5.95, 8.423, 5.254], [5.747, 9.278, 8.32], [8.755, 2.987, 9.728], [5.001, 2.331, 14.591], [7.364, 8.308, 6.098], [7.486, 3.12, 12.416], [2.105, 6.207, 7.669], [9.769, 7.441, 13.349], [8.967, 1.576, 5.832], [9.201, 2.758, 18.056], [4.511, 8.769, 7.374], [5.366, 8.81, 9.802], [7.072, 8.589, 7.681], [4.584, 9.181, 5.78], [10.445, 0.994, 13.061], [4.772, 0.933, 11.76], [1.116, 0.447, 8.131], [8.156, 8.697, 11.683], [8.209, 4.13, 6.522], [3.106, 8.949, 5.102], [6.93, 7.021, 13.731], [2.481, 5.336, 12.922], [7.496, 3.301, 10.759], [1.848, 2.97, 18.16], [8.014, 2.541, 6.754], [8.266, 6.064, 8.422], [0.002, 0.533, 14.617], [0.682, 6.831, 7.297], [0.907, 7.991, 6.219], [0.904, 3.343, 12.122], [2.994, 0.102, 15.422], [1.533, 2.036, 8.116], [10.186, 2.32, 12.162], [8.243, 2.182, 8.326], [1.838, 5.032, 10.316], [2.145, 10.183, 7.137], [6.48, 2.259, 6.346], [1.674, 9.717, 10.951], [10.131, 0.107, 7.567], [10.202, 5.732, 6.641], [5.07, 3.167, 17.23], [7.892, 6.78, 5.929], [8.597, 5.654, 6.872], [3.987, 2.076, 7.156], [8.492, 9.428, 5.69], [9.65, 4.391, 9.522], [2.143, 4.282, 11.766], [3.802, 6.551, 9.559], [9.72, 1.985, 10.618], [5.31, 1.259, 6.787], [0.48, 10.253, 5.132], [3.552, 1.734, 9.63], [3.064, 2.584, 8.354], [1.188, 10.204, 9.518], [5.049, 7.37, 11.786], [2.675, 5.5, 8.989], [4.22, 7.818, 10.472], [9.616, 7.998, 11.841], [0.194, 2.701, 20.119], [3.752, 0.079, 14.036], [1.952, 9.311, 22.084], [3.883, 0.983, 16.504], [7.209, 9.184, 17.919], [9.939, 9.575, 14.956], [8.951, 9.311, 22.082], [5.833, 7.884, 15.35], [2.001, 6.808, 19.784], [3.703, 8.984, 23.896], [5.397, 5.388, 18.344], [3.849, 8.01, 19.825], [0.039, 0.185, 20.048], [1.948, 1.338, 21.882], [0.18, 4.111, 18.715], [0.129, 5.455, 20.283], [7.004, 7.971, 19.613], [5.451, 4.059, 22.082], [8.536, 0.359, 17.936], [8.952, 4.063, 22.086], [5.441, 6.737, 19.827], [8.929, 5.322, 18.321], [3.701, 1.292, 23.837], [0.2, 6.544, 23.847], [3.703, 10.424, 22.366], [7.208, 5.454, 20.211], [7.202, 6.543, 23.842], [1.953, 4.062, 22.081], [6.104, 5.877, 15.783], [7.282, 0.308, 20.315], [3.731, 0.204, 20.253], [5.482, 1.384, 19.832], [0.204, 3.733, 23.896], [8.935, 8.1, 18.161], [5.451, 7.838, 23.472], [0.201, 10.426, 22.367], [7.115, 4.33, 18.228], [7.2, 3.733, 23.898], [1.754, 5.414, 18.377], [0.201, 8.986, 23.896], [8.949, 1.339, 21.886], [3.868, 2.697, 19.644], [3.526, 4.256, 18.265], [3.63, 5.406, 20.173], [3.11, 5.315, 16.318], [8.93, 1.46, 19.74], [8.924, 6.81, 19.725], [8.951, 7.839, 23.473], [8.953, 6.59, 21.888], [3.703, 6.542, 23.844], [5.451, 2.587, 23.472], [5.449, 1.338, 21.886], [0.201, 1.292, 23.839], [2.048, 1.601, 19.717], [7.2, 8.984, 23.897], [1.488, 0.666, 15.256], [5.449, 6.586, 21.889], [5.344, 8.237, 17.342], [8.952, 2.587, 23.472], [1.951, 7.84, 23.476], [6.6, 1.158, 16.237], [7.002, 2.722, 19.38], [0.202, 5.178, 22.373], [5.452, 9.309, 22.08], [3.702, 5.176, 22.371], [7.202, 1.291, 23.843], [3.775, 9.448, 18.329], [7.202, 5.174, 22.37], [1.95, 6.59, 21.891], [1.952, 2.587, 23.468], [7.203, 10.425, 22.369], [3.701, 3.733, 23.896], [2.272, 7.867, 17.986], [9.586, 7.725, 15.082], [3.065, 9.17, 16.193], [8.303, 1.859, 16.614], [0.814, 7.294, 15.703], [2.132, 0.148, 18.368], [3.886, 7.216, 14.798], [5.554, 10.488, 18.423], [2.188, 0.616, 11.633], [4.064, 5.089, 14.343], [0.251, 9.374, 18.216], [6.025, 9.432, 13.73], [9.557, 1.6, 15.426], [7.455, 5.083, 14.913], [6.565, 8.186, 12.472], [3.35, 3.16, 11.728], [9.039, 3.198, 12.885], [6.823, 4.318, 13.298], [0.302, 7.931, 19.845], [7.605, 3.672, 16.264], [2.506, 7.2, 16.204], [5.406, 0.801, 13.427], [7.616, 8.548, 16.02]]}, "structure_after_r2SCAN": {"cell_angstrom": [10.5, 10.5, 29.0], "elements": "Si O O O O Si Si O O O Si O Si O O Si Si O Si Si O O O O O O O Si O O Si O O O O O O O Si O Si Si O O Si O Si O O O O Si O O O O Si O O O Si O O Si O O Si O O Si Si Si O O O O Hf O O Hf Hf O O O O O Hf O O O O O Hf O O O Hf O O O O O O Hf O O Hf Hf Hf O O O O O Hf O O Hf Hf Hf O O Hf O O Hf O O O O Hf Hf O O Hf O Hf O Hf Hf O Hf Hf O O Ti O Ti O O O O O Bi Bi O O Ti Ti O O O O O Ti Ti O", "tags": "11111010010010001101010101001101001111001001101010010010000111100101101111211121121112111212112221221111212212122111111222222121212211222212222211111111111111111111111", "positions_angstrom": [[5.052, 2.135, 16.101], [8.836, 6.146, 15.412], [2.909, 8.699, 10.828], [0.405, 8.974, 11.592], [6.918, 1.81, 12.904], [1.683, 9.349, 5.826], [9.529, 6.085, 9.439], [3.358, 4.165, 8.421], [4.925, 0.256, 5.583], [9.48, 6.674, 10.925], [9.61, 0.079, 6.01], [5.833, 0.377, 8.05], [3.408, 1.635, 11.224], [0.012, 7.313, 8.702], [5.95, 8.423, 5.254], [5.747, 9.278, 8.32], [8.726, 3.02, 9.71], [4.894, 2.488, 14.533], [7.364, 8.308, 6.098], [7.45, 3.243, 12.387], [2.105, 6.207, 7.669], [9.747, 7.516, 13.339], [8.967, 1.576, 5.832], [9.126, 2.913, 18.022], [4.511, 8.769, 7.374], [5.381, 8.799, 9.808], [7.072, 8.589, 7.681], [4.584, 9.181, 5.78], [10.348, 1.06, 13.032], [4.781, 0.978, 11.739], [1.116, 0.447, 8.131], [8.155, 8.759, 11.642], [8.209, 4.13, 6.522], [3.106, 8.949, 5.102], [6.942, 7.152, 13.703], [2.433, 5.38, 12.905], [7.463, 3.372, 10.728], [1.741, 3.136, 18.146], [8.014, 2.541, 6.754], [8.266, 6.064, 8.422], [-0.088, 0.663, 14.597], [0.682, 6.831, 7.297], [0.907, 7.991, 6.219], [0.883, 3.369, 12.12], [2.904, 0.271, 15.384], [1.533, 2.036, 8.116], [10.131, 2.393, 12.137], [8.243, 2.182, 8.326], [1.818, 5.045, 10.304], [2.145, 10.183, 7.137], [6.48, 2.259, 6.346], [1.679, 9.738, 10.95], [10.131, 0.107, 7.567], [10.202, 5.732, 6.641], [4.948, 3.362, 17.153], [7.892, 6.78, 5.929], [8.597, 5.654, 6.872], [3.987, 2.076, 7.156], [8.492, 9.428, 5.69], [9.649, 4.408, 9.521], [2.116, 4.306, 11.756], [3.803, 6.547, 9.574], [9.675, 2.021, 10.609], [5.31, 1.259, 6.787], [0.48, 10.253, 5.132], [3.543, 1.741, 9.634], [3.064, 2.584, 8.354], [1.18, 10.22, 9.524], [5.026, 7.395, 11.812], [2.675, 5.5, 8.989], [4.218, 7.822, 10.479], [9.604, 8.041, 11.817], [0.087, 2.887, 20.113], [3.721, 0.199, 14.03], [1.841, 9.511, 22.062], [3.786, 1.149, 16.473], [7.099, 9.355, 17.882], [9.885, 9.697, 14.956], [8.84, 9.511, 22.06], [5.782, 8.035, 15.3], [1.906, 6.988, 19.75], [3.591, 9.185, 23.874], [5.279, 5.581, 18.309], [3.758, 8.2, 19.777], [-0.086, 0.361, 20.004], [1.837, 1.538, 21.86], [0.073, 4.281, 18.705], [0.018, 5.645, 20.259], [6.882, 8.139, 19.562], [5.34, 4.259, 22.06], [8.41, 0.534, 17.911], [8.841, 4.263, 22.064], [5.33, 6.907, 19.815], [8.811, 5.491, 18.309], [3.59, 1.492, 23.815], [0.089, 6.744, 23.825], [3.592, 10.624, 22.344], [7.088, 5.632, 20.184], [7.091, 6.743, 23.82], [1.842, 4.263, 22.059], [6.069, 6.044, 15.763], [7.175, 0.508, 20.297], [3.629, 0.399, 20.232], [5.38, 1.56, 19.808], [0.093, 3.933, 23.874], [8.839, 8.285, 18.156], [5.34, 8.039, 23.45], [0.089, 10.626, 22.345], [6.991, 4.526, 18.169], [7.089, 3.933, 23.876], [1.651, 5.577, 18.367], [0.09, 9.187, 23.874], [8.838, 1.539, 21.864], [3.775, 2.879, 19.594], [3.421, 4.432, 18.228], [3.53, 5.592, 20.156], [3.016, 5.476, 16.283], [8.823, 1.642, 19.709], [8.819, 6.985, 19.701], [8.84, 8.039, 23.451], [8.842, 6.79, 21.866], [3.592, 6.743, 23.822], [5.34, 2.787, 23.45], [5.338, 1.538, 21.864], [0.09, 1.493, 23.817], [1.951, 1.782, 19.689], [7.088, 9.184, 23.875], [1.411, 0.862, 15.195], [5.338, 6.786, 21.867], [5.243, 8.461, 17.247], [8.84, 2.788, 23.45], [1.839, 8.04, 23.454], [6.489, 1.333, 16.197], [6.885, 2.896, 19.285], [0.091, 5.378, 22.351], [5.341, 9.509, 22.058], [3.591, 5.377, 22.349], [7.091, 1.492, 23.821], [3.677, 9.629, 18.267], [7.091, 5.375, 22.348], [1.839, 6.79, 21.869], [1.84, 2.788, 23.446], [7.092, 10.626, 22.347], [3.59, 3.934, 23.874], [2.195, 8.01, 17.941], [9.516, 7.85, 15.056], [2.918, 9.351, 16.166], [8.203, 2.022, 16.593], [0.743, 7.435, 15.67], [2.026, 0.319, 18.352], [3.83, 7.369, 14.77], [5.454, 10.662, 18.404], [2.19, 0.629, 11.645], [4.005, 5.223, 14.324], [0.15, 9.548, 18.18], [5.998, 9.536, 13.677], [9.454, 1.729, 15.393], [7.411, 5.245, 14.871], [6.55, 8.286, 12.422], [3.326, 3.19, 11.724], [9.007, 3.317, 12.839], [6.794, 4.458, 13.252], [0.217, 8.119, 19.812], [7.527, 3.839, 16.236], [2.434, 7.36, 16.158], [5.38, 0.911, 13.42], [7.548, 8.695, 16.001]]}, "run_times": ["melt and quench of 2 cells with the learned potential PET-MAD, 64 runs (167 atoms): 2,158 to 6,281 s each on 4 vCPUs (AMD EPYC, Intel Xeon).", "r²SCAN relaxation, 128 runs (167 atoms): 103 to 1,185 s each on 16 vCPUs (AMD EPYC, Intel Xeon).", "HSE06 single point, 4 runs (167 atoms): 488 to 725 s each on 16 vCPUs (AMD EPYC, Intel Xeon)."]}